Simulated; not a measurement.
{"material": "amorphous Al₇₂Ge₂₈ oxide", "family": "silicate glasses and oxynitrides", "design": {"base": "Al", "second": "Ge", "second_percent": 28, "third": null, "third_percent": 0, "fourth": null, "fourth_percent": 0, "nitrogen": 0}, "nominal_atomic_percent": {"Al": 27.27, "Ge": 10.61, "O": 62.12}, "method": "One cell of this glass, which learned potentials quenched from the melt and DFT then relaxed. One cell's values scatter about the glass's. Springs kept the hot anions from pairing. So fast a quench leaves more disorder than a real glass has, and the composition may really crystallise or unmix. VASP then calculated the cells in r²SCAN+rVV10 at one k-point, without spin. A cell counts as relaxed if no force is over 0.15 eV/Å. A learned potential proposes how the ions follow a strain or a field, and directions in which it slides are pinned. That can leave one cell's modulus a fifth too high. The moduli are Voigt's averages, an upper bound. Neighbours are counted within 1.32 times the cation's usual distance to its three nearest anions, and their means are over the cations. The mean bond length averages each kind of bond's median. The formation energy is from the elements' crystals and molecules, whose runs had their own cutoff and k-meshes, with no correction. The electrons' responses are plain r²SCAN's. The spectrum is of independent electrons on a finer mesh, with the empty bands raised by HSE06's shift. Tauc's line is fitted where α is 30,000 to 200,000 per cm, and no gap is given where it ends well below the cells' lowest transitions. The index is at 633 nm, from ε∞ in a finite field, with that spectrum's dispersion.", "check_against_measurements": {"summary": "Against measurements on dense films and bulk glasses of oxides and oxynitrides, this method's mean error, and its root-mean-square error in a change, were: density 1% low and 5% (45 cases); Young's modulus 18% low and 21% (29 cases); index 1% high and 3% (34 cases); dielectric constant κ 3% low and 37% (76 cases); Tauc gap 13% low and 23% (31 cases, and 1 with no value). Over amorphous materials of all sorts, they were 1% high and 2% for 50 bond lengths, and 1% high and 13% for 53 coordination numbers. No formation energy or thermal conductivity was compared.", "properties": {"density": {"bar": "met", "least_change_taken_as_resolved": "12%"}, "Young's modulus": {"bar": "missed, with an error in a change of 21% (23% among films), against a bar of 11% and 64% for predicting no change", "least_change_taken_as_resolved": "26%"}, "refractive index": {"bar": "missed, with an error in a change of 4.1% among films, against a bar of 3.5% and 19% for predicting no change", "least_change_taken_as_resolved": "7%"}, "dielectric constant κ": {"bar": "missed, with an error in a change of 37% (45% among films), against a bar of 15% and 90% for predicting no change", "least_change_taken_as_resolved": "45%"}, "Tauc gap": {"bar": "missed, with an error in a change of 23%, against a bar of 9% and 39% for predicting no change", "least_change_taken_as_resolved": "26%"}, "mean bond length": {"bar": "missed, with an error in a change of 2.7% among films, against a bar of 2% and 22% for predicting no change", "least_change_taken_as_resolved": "4%"}, "mean coordination number": {"bar": "missed, with an error in a change of 13% (15% among films), against a bar of 10% and 69% for predicting no change", "least_change_taken_as_resolved": "17%"}}}, "atoms_in_the_cell": {"Al": 28, "Ge": 11, "O": 64}, "density_g_per_cm3": 3.709, "youngs_modulus_gpa": 139.01, "mean_coordination": 4.769, "mean_bond_length_angstrom": 1.816, "formation_energy_ev_per_atom": -2.74, "bulk_modulus_gpa": 111.788, "shear_modulus_gpa": 53.765, "failures": [], "structure_from_the_learned_potential": {"cubic_cell_side_angstrom": 10.499, "positions_angstrom": {"Al": [[0.473, 8.943, 4.399], [7.643, 10.475, 1.419], [6.981, 7.754, 1.753], [7.801, 9.209, 4.679], [6.859, 5.204, 0.847], [6.688, 8.984, 7.333], [4.6, 9.795, 0.825], [4.492, 6.456, 2.905], [4.437, 2.536, 10.387], [3.7, 1.761, 5.527], [1.353, 5.968, 3.064], [7.535, 2.675, 1.259], [1.498, 5.488, 6.531], [2.409, 8.438, 7.1], [9.113, 5.225, 6.162], [8.089, 6.434, 8.667], [0.223, 1.451, 4.077], [6.662, 1.239, 9.046], [5.188, 6.235, 8.813], [4.325, 3.16, 7.716], [2.9, 4.241, 4.443], [0.734, 6.526, 8.855], [3.619, 9.213, 4.283], [4.011, 0.206, 8.481], [5.139, 7.452, 5.766], [9.754, 4.973, 0.454], [0.798, 9.927, 9.071], [1.639, 2.973, 1.793]], "Ge": [[4.65, 3.263, 2.553], [8.46, 3.871, 3.929], [5.542, 0.517, 3.504], [0.902, 2.659, 6.424], [9.191, 6.711, 2.908], [2.946, 6.961, 0.408], [9.903, 8.395, 7.06], [6.233, 4.538, 6.327], [8.881, 0.871, 7.052], [10.25, 0.297, 1.609], [1.47, 3.423, 9.209]], "O": [[4.179, 0.675, 10.236], [1.331, 6.586, 0.008], [4.006, 5.933, 10.033], [5.49, 7.561, 7.685], [10.095, 10.352, 3.563], [8.239, 4.022, 0.307], [9.833, 2.929, 3.669], [6.834, 1.217, 0.326], [7.792, 3.75, 5.565], [5.636, 3.665, 0.929], [4.371, 4.786, 3.392], [5.232, 3.017, 6.12], [2.032, 9.361, 3.786], [10.31, 5.468, 2.078], [2.222, 6.776, 7.592], [1.112, 4.829, 8.318], [0.684, 0.241, 0.088], [6.506, 8.513, 5.626], [8.915, 5.6, 4.348], [9.994, 10.223, 7.796], [10.191, 6.514, 6.862], [3.646, 1.466, 7.285], [5.638, 5.821, 5.338], [0.115, 4.223, 6.073], [5.49, 2.508, 8.942], [5.794, 6.442, 1.755], [3.575, 8.553, 0.276], [2.067, 5.835, 4.806], [7.409, 4.03, 2.583], [0.727, 3.616, 0.313], [4.358, 10.191, 2.524], [8.204, 8.108, 7.938], [0.974, 1.481, 2.375], [7.715, 5.401, 7.257], [9.314, 8.616, 5.351], [3.198, 3.234, 9.25], [4.575, 0.282, 4.943], [1.785, 4.184, 3.024], [2.506, 9.732, 8.365], [0.989, 8.799, 6.158], [7.887, 7.933, 3.289], [9.576, 5.938, 9.476], [3.734, 8.579, 6.012], [9.068, 9.486, 1.21], [7.676, 10.411, 6.259], [1.719, 1.636, 5.208], [0.874, 2.159, 8.135], [7.142, 10.34, 3.357], [8.774, 1.437, 1.717], [3.657, 2.621, 3.98], [9.897, 1.676, 5.88], [8.227, 6.513, 1.33], [6.72, 6.115, 9.741], [2.595, 3.791, 6.284], [8.139, 1.752, 8.313], [2.856, 6.583, 2.171], [0.327, 8.246, 8.689], [5.08, 4.816, 7.768], [5.954, 2.069, 2.832], [5.821, 10.271, 8.325], [4.674, 7.814, 3.923], [6.348, 9.215, 1.004], [0.246, 7.438, 3.385], [3.38, 2.756, 1.361]]}}, "structure_relaxed_by_dft": {"cubic_cell_side_angstrom": 10.49, "positions_angstrom": {"Al": [[0.477, 8.935, 4.399], [7.641, 10.465, 1.406], [6.988, 7.743, 1.743], [7.797, 9.202, 4.67], [6.839, 5.192, 0.837], [6.676, 8.982, 7.322], [4.59, 9.793, 0.829], [4.497, 6.449, 2.904], [4.424, 2.543, 10.376], [3.719, 1.757, 5.527], [1.357, 5.956, 3.073], [7.533, 2.669, 1.258], [1.498, 5.487, 6.535], [2.41, 8.433, 7.094], [9.114, 5.214, 6.161], [8.073, 6.436, 8.66], [0.236, 1.437, 4.075], [6.651, 1.254, 9.033], [5.169, 6.235, 8.798], [4.299, 3.168, 7.706], [2.909, 4.234, 4.45], [0.723, 6.523, 8.851], [3.62, 9.213, 4.269], [4.002, 0.21, 8.478], [5.135, 7.449, 5.753], [9.721, 4.993, 0.468], [0.79, 9.927, 9.05], [1.63, 2.973, 1.798]], "Ge": [[4.649, 3.26, 2.548], [8.462, 3.854, 3.926], [5.55, 0.515, 3.507], [0.914, 2.651, 6.423], [9.19, 6.702, 2.916], [2.934, 6.958, 0.411], [9.891, 8.389, 7.053], [6.232, 4.529, 6.327], [8.869, 0.884, 7.038], [10.249, 0.28, 1.611], [1.451, 3.421, 9.213]], "O": [[4.174, 0.681, 10.232], [1.317, 6.584, 0.014], [3.994, 5.926, 10.023], [5.482, 7.56, 7.676], [10.08, 10.334, 3.561], [8.223, 4.018, 0.302], [9.842, 2.92, 3.658], [6.83, 1.218, 0.318], [7.788, 3.73, 5.564], [5.626, 3.663, 0.922], [4.378, 4.784, 3.397], [5.223, 3.006, 6.113], [2.031, 9.377, 3.785], [10.306, 5.456, 2.091], [2.226, 6.773, 7.595], [1.101, 4.828, 8.316], [0.685, 0.244, 0.08], [6.499, 8.51, 5.614], [8.907, 5.587, 4.356], [9.975, 10.22, 7.788], [10.192, 6.504, 6.862], [3.641, 1.464, 7.282], [5.637, 5.82, 5.335], [0.125, 4.218, 6.072], [5.473, 2.513, 8.928], [5.791, 6.438, 1.747], [3.563, 8.555, 0.274], [2.078, 5.829, 4.815], [7.406, 4.021, 2.581], [0.714, 3.62, 0.329], [4.358, 10.178, 2.531], [8.187, 8.103, 7.928], [0.982, 1.473, 2.375], [7.716, 5.395, 7.251], [9.307, 8.605, 5.341], [3.185, 3.237, 9.241], [4.584, 0.275, 4.946], [1.79, 4.176, 3.036], [2.5, 9.73, 8.353], [0.991, 8.796, 6.153], [7.883, 7.924, 3.286], [9.558, 5.946, 9.47], [3.728, 8.571, 5.999], [9.059, 9.459, 1.193], [7.666, 10.408, 6.242], [1.735, 1.633, 5.201], [0.868, 2.145, 8.135], [7.153, 10.333, 3.352], [8.772, 1.428, 1.706], [3.668, 2.615, 3.978], [9.904, 1.668, 5.865], [8.224, 6.488, 1.327], [6.702, 6.109, 9.727], [2.604, 3.791, 6.296], [8.126, 1.774, 8.297], [2.857, 6.573, 2.175], [0.328, 8.244, 8.683], [5.068, 4.816, 7.757], [5.958, 2.059, 2.81], [5.814, 10.271, 8.315], [4.67, 7.812, 3.913], [6.337, 9.206, 1.005], [0.261, 7.424, 3.402], [3.369, 2.757, 1.356]]}}, "run_times": ["melt and quench on the learned potential PET-MAD-S 1.6 (with VASP's single points, to correct its pressure), 6 runs (100 to 103 atoms): 3,711 to 9,202 s each on 4 vCPUs (AMD EPYC, Intel Xeon).", "r²SCAN+rVV10 relaxation in VASP, 6 runs (100 to 103 atoms): 327 to 580 s each on 16 vCPUs (AMD EPYC, Intel Xeon).", "r²SCAN response to a field in VASP, 4 runs (103 atoms): 665 to 1,542 s each on 16 vCPUs (AMD EPYC, Intel Xeon).", "r²SCAN+rVV10 force constants in VASP, 4 runs (103 atoms): 856 to 1,238 s each on 16 vCPUs (AMD EPYC).", "r²SCAN+rVV10 elastic constants in VASP, 6 runs (100 to 103 atoms): 1,424 to 3,075 s each on 16 vCPUs (AMD EPYC).", "HSE06 levels in VASP, 4 runs (103 atoms): 160 to 234 s each on 16 vCPUs (AMD EPYC, Intel Xeon).", "r²SCAN optical spectrum in VASP, 4 runs (103 atoms): 450 to 948 s each on 16 vCPUs (AMD EPYC, Intel Xeon)."]}